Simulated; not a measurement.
{"material": "amorphous SiO₂/largely crystalline HfO₂ with an oxide layer of 50% In and 50% Nd", "family": "dipole layers between amorphous silica and largely crystalline hafnia", "design": {"dopant": "Nd", "codopant": "In", "share": 50}, "added_cations_1e14_per_cm2": {"In": 3.63, "Nd": 3.63}, "method": "Learned potentials made this structure. NEP89 quenched the two films, and PET-MAD relaxed them, and then, with every mass set to 25 u, melted the middle of the stack at 5000 K, held it at 3200 K for 4.5 ps, cooled it to 1400 K in 9 ps and then to 100 K, and relaxed it. r²SCAN in our DFT code at 500 eV (PAW, Γ point, dipole correction) then relaxed it for up to 12 steps, towards 0.12 eV/Å. Atoms tagged 0 stayed where the potentials put them, and those tagged 2 moved as one body. The undoped stacks' and crystalline oxides' values were calculated beforehand in our DFT code, with the same PAW files. A threshold shift is the vacuum step of a blank, which is the same stack with a layer of HfO₂, less this stack's. The learned potential is poor for open 4f shells, so it melted La in place of Nd, and only the DFT relaxation tells the two apart. There Nd is trivalent, with its 4f electrons held in the core, so their levels are left out of the gap.", "check_against_measurements": "This method missed its check: for six elements, differences between mean shifts were 0.32 V off, where 0.25 was allowed and predicting no change gives 0.44. That supports a large change's direction, and not its size. The other quantities are unchecked. No measured shift was compared for In. No measured shift was compared for Nd.", "limits": "There is no silicon channel, gate metal or fixed charge, and the layer was put at the interface by hand. The potentials have no explicit long-range electrostatics. PET-MAD's energies favour large dipoles more than r²SCAN's do, so it probably exaggerates differences between layers. The slab's free faces can set its gap. The melt's height is fixed by an assumed volume for each oxide, which the added thickness mostly repeats.", "note": "This is one small glass. Its step scatters from glass to glass by 0.6 to 1.2 V, depending on the layer, so only the mean of many is a prediction. A state's shares are as our DFT code divides it among the atoms, and another division would give other shares.", "caution": "Some of these results are doubtful; see the notes after them.", "zero_of_the_shifts": "The blank only adds HfO₂ to HfO₂, which should shift nothing, yet its vacuum step lies 0.26 ± 0.05 V from that of the stack with no layer, for an unknown cause. So the zero of these shifts is unsure by about that much, and those from the blank were mostly more negative than the measured ones.", "threshold_shift_of_all_cells_V": {"mean": -0.443, "standard_error": 0.072, "cells": 127, "mean_from_the_stack_with_no_layer": -0.181}, "r2SCAN": {"vacuum_step_hafnia_less_silica_eV": -0.476, "slab_gap_eV": 3.489, "highest_filled_state_shares": {"O": 0.95, "Si": 0.01, "Hf": 0.02, "In": 0.0, "Nd": 0.02}, "lowest_empty_state_shares": {"O": 0.59, "Si": 0.06, "Hf": 0.05, "In": 0.22, "Nd": 0.08}, "threshold_shift_V": -1.315, "largest_force_left_eV_per_angstrom": 0.113, "dopants": {"In": {"effective_coordination_number": 4.52, "oxygen_bond_angstrom": 2.12, "share_of_its_oxygens_on_Si": 0.35, "share_of_its_oxygens_on_Hf": 0.71}, "Nd": {"effective_coordination_number": 4.81, "oxygen_bond_angstrom": 2.385, "share_of_its_oxygens_on_Si": 0.65, "share_of_its_oxygens_on_Hf": 0.53}}, "Si_O_Si_bridges": 38, "oxygens_on_one_Si": 20, "O_O_bonds": 0}, "structure_from_the_learned_potentials": {"cell_angstrom": [10.5, 10.5, 29.0], "elements": "O O Si O Si O Si O O O O Si O Si O O Si O O O O O O Si O O O O Si O O O Si Si Si O O Si O O Si O Si O O Si Si O O Si O Si Si O Si Si O O O O O O O O O O O Si O O Si Si Hf O O Hf O Hf Hf O O O O O O Hf O Hf O O O O O Hf Hf O Hf Hf O O Hf Hf O O Hf Hf Hf O O Hf O Hf O O O O O O Hf Hf O O O Hf O Hf O O O O O O O O O O O O Hf O O O Hf Hf In In O Nd Nd O Nd O O O O O Nd O In O In O O O", "tags": "11100011000100101010111111001111011110100100110001010000101110011011010122222211221222221121222212211121121121211122221212121121112111112112112111111111111111111111", "positions_angstrom": [[6.107, 2.83, 13.858], [4.753, 4.709, 9.632], [1.823, 8.073, 11.127], [10.055, 2.446, 8.931], [4.059, 4.326, 5.981], [10.076, 6.903, 7.772], [1.363, 6.955, 13.904], [1.337, 8.529, 19.523], [9.13, 8.247, 5.894], [6.52, 6.773, 7.736], [8.006, 0.011, 5.826], [4.724, 9.328, 10.753], [5.602, 4.932, 5.915], [1.937, 6.441, 5.673], [1.401, 7.416, 9.706], [5.473, 0.71, 6.563], [8.574, 6.108, 10.293], [7.048, 4.171, 7.968], [8.095, 4.799, 13.41], [9.766, 10.467, 7.679], [9.344, 0.388, 10.191], [5.598, 8.259, 9.866], [3.371, 8.524, 11.184], [1.084, 9.526, 18.223], [1.571, 0.819, 10.126], [8.468, 5.394, 16.472], [3.003, 5.303, 5.135], [2.064, 6.485, 7.298], [0.294, 0.291, 11.03], [3.833, 1.785, 17.511], [1.668, 4.292, 9.247], [0.43, 5.685, 14.225], [3.913, 1.186, 6.407], [8.195, 6.431, 13.113], [6.364, 4.138, 9.535], [4.151, 0.06, 9.848], [5.888, 3.589, 16.742], [9.46, 9.825, 6.189], [7.124, 5.325, 10.421], [7.665, 1.368, 8.02], [1.809, 9.397, 5.93], [8.166, 7.521, 9.559], [6.841, 5.403, 6.912], [6.835, 9.361, 7.939], [0.729, 9.247, 11.394], [0.152, 3.786, 9.777], [6.793, 7.977, 8.794], [0.389, 10.054, 5.405], [3.007, 0.001, 5.698], [3.036, 1.145, 9.456], [3.948, 2.685, 5.689], [3.304, 4.058, 9.022], [1.074, 7.456, 8.133], [0.328, 6.162, 5.368], [9.141, 1.09, 8.695], [9.542, 6.713, 6.246], [10.05, 9.883, 18.789], [3.537, 4.511, 7.462], [6.526, 2.836, 10.463], [3.158, 2.706, 14.664], [0.208, 3.458, 11.342], [3.166, 1.264, 7.853], [1.465, 8.93, 7.493], [0.78, 8.695, 16.893], [5.555, 9.99, 11.956], [2.218, 7.992, 5.168], [10.428, 0.903, 12.488], [9.731, 2.055, 16.163], [8.254, 5.712, 6.133], [3.464, 2.649, 9.857], [6.946, 0.243, 7.069], [2.777, 6.43, 16.437], [9.834, 8.74, 23.428], [2.83, 2.242, 21.859], [8.079, 4.646, 23.854], [8.082, 0.832, 22.339], [9.828, 2.244, 21.856], [4.581, 0.832, 22.342], [6.233, 7.731, 19.582], [1.666, 3.194, 18.506], [2.83, 7.49, 21.843], [1.082, 9.884, 23.86], [8.03, 1.156, 20.13], [8.085, 9.888, 23.86], [9.832, 4.963, 22.04], [6.332, 8.741, 23.432], [6.33, 10.217, 22.05], [1.083, 6.078, 22.322], [9.145, 6.515, 11.769], [9.111, 1.543, 17.584], [4.578, 9.888, 23.865], [3.582, 4.998, 16.609], [9.837, 7.49, 21.84], [2.832, 3.496, 23.441], [6.331, 3.499, 23.436], [8.079, 2.202, 23.812], [4.83, 4.805, 18.353], [9.83, 3.497, 23.438], [9.833, 10.217, 22.044], [5.856, 5.6, 14.753], [0.884, 5.091, 18.597], [4.646, 10.25, 17.862], [4.583, 2.2, 23.816], [6.828, 3.923, 19.168], [8.028, 10.161, 18.121], [1.082, 0.831, 22.338], [6.187, 2.15, 19.748], [2.395, 10.487, 18.229], [1.082, 7.442, 23.798], [9.801, 7.933, 19.857], [1.082, 4.64, 23.856], [7.181, 4.248, 15.375], [1.193, 6.052, 16.801], [4.567, 0.84, 20.114], [6.332, 4.964, 22.034], [8.084, 7.448, 23.794], [6.327, 2.243, 21.856], [2.833, 4.961, 22.042], [3.022, 7.332, 19.632], [8.082, 6.081, 22.32], [4.469, 8.768, 19.507], [4.583, 4.645, 23.856], [8.111, 6.43, 20.189], [2.831, 8.739, 23.43], [3.37, 7.545, 17.462], [9.898, 7.341, 16.16], [1.077, 2.197, 23.813], [4.786, 6.265, 20.178], [8.611, 7.264, 14.442], [0.881, 6.25, 20.23], [6.334, 7.494, 21.842], [1.096, 1.18, 20.252], [4.397, 3.325, 19.622], [8.588, 8.904, 16.507], [2.863, 5.451, 18.933], [5.083, 10.415, 15.854], [4.585, 7.447, 23.794], [7.972, 8.898, 19.728], [8.117, 5.281, 18.498], [2.832, 10.215, 22.047], [6.307, 8.959, 17.786], [6.354, 0.92, 18.145], [4.582, 6.08, 22.321], [2.863, 1.855, 19.498], [2.349, 3.067, 16.462], [9.912, 10.022, 14.047], [6.72, 7.001, 12.735], [6.599, 8.584, 14.966], [5.491, 5.05, 12.734], [0.035, 0.892, 15.394], [6.961, 1.251, 12.273], [6.303, 6.278, 18.134], [9.726, 6.751, 18.22], [9.609, 5.062, 9.59], [2.73, 6.876, 14.838], [9.667, 4.071, 19.07], [10.421, 3.547, 13.556], [8.591, 2.661, 15.142], [4.922, 2.006, 15.504], [7.869, 10.138, 13.79], [9.857, 2.072, 19.615], [0.297, 3.304, 16.194], [1.753, 6.988, 12.328], [0.49, 8.256, 14.384]]}, "structure_after_r2SCAN": {"cell_angstrom": [10.5, 10.5, 29.0], "elements": "O O Si O Si O Si O O O O Si O Si O O Si O O O O O O Si O O O O Si O O O Si Si Si O O Si O O Si O Si O O Si Si O O Si O Si Si O Si Si O O O O O O O O O O O Si O O Si Si Hf O O Hf O Hf Hf O O O O O O Hf O Hf O O O O O Hf Hf O Hf Hf O O Hf Hf O O Hf Hf Hf O O Hf O Hf O O O O O O Hf Hf O O O Hf O Hf O O O O O O O O O O O O Hf O O O Hf Hf In In O Nd Nd O Nd O O O O O Nd O In O In O O O", "tags": "11100011000100101010111111001111011110100100110001010000101110011011010122222211221222221121222212211121121121211122221212121121112111112112112111111111111111111111", "positions_angstrom": [[6.175, 2.354, 13.563], [4.756, 4.651, 9.63], [1.839, 8.058, 11.098], [10.055, 2.446, 8.931], [4.059, 4.326, 5.981], [10.076, 6.903, 7.772], [1.436, 6.674, 13.668], [1.364, 7.966, 19.212], [9.13, 8.247, 5.894], [6.52, 6.773, 7.736], [8.006, 0.011, 5.826], [4.733, 9.32, 10.717], [5.602, 4.932, 5.915], [1.937, 6.441, 5.673], [1.407, 7.442, 9.678], [5.473, 0.71, 6.563], [8.578, 6.078, 10.214], [7.048, 4.171, 7.968], [8.133, 4.429, 13.128], [9.766, 10.467, 7.679], [9.321, 0.363, 10.18], [5.556, 8.224, 9.815], [3.349, 8.597, 11.187], [1.13, 9.015, 17.958], [1.568, 0.744, 10.094], [8.498, 4.634, 16.148], [3.003, 5.303, 5.135], [2.064, 6.485, 7.298], [0.296, 0.253, 11.013], [3.834, 1.163, 17.104], [1.67, 4.312, 9.185], [0.445, 5.46, 14.019], [3.913, 1.186, 6.407], [8.171, 6.087, 12.982], [6.376, 4.098, 9.501], [4.181, 0.064, 9.817], [5.857, 2.954, 16.433], [9.46, 9.825, 6.189], [7.121, 5.314, 10.333], [7.665, 1.368, 8.02], [1.809, 9.397, 5.93], [8.173, 7.526, 9.542], [6.841, 5.403, 6.912], [6.835, 9.361, 7.939], [0.707, 9.203, 11.424], [0.17, 3.794, 9.732], [6.793, 7.977, 8.794], [0.389, 10.054, 5.405], [3.007, 0.001, 5.698], [3.037, 1.122, 9.455], [3.948, 2.685, 5.689], [3.294, 4.042, 9.014], [1.074, 7.456, 8.133], [0.328, 6.162, 5.368], [9.141, 1.09, 8.695], [9.542, 6.713, 6.246], [10.094, 9.385, 18.468], [3.537, 4.511, 7.462], [6.548, 2.845, 10.486], [3.182, 2.095, 14.29], [0.282, 3.428, 11.264], [3.166, 1.264, 7.853], [1.465, 8.93, 7.493], [0.884, 8.202, 16.611], [5.65, 9.926, 11.869], [2.218, 7.992, 5.168], [10.364, 0.873, 12.441], [9.798, 1.609, 15.862], [8.254, 5.712, 6.133], [3.411, 2.638, 9.867], [6.946, 0.243, 7.069], [2.856, 5.898, 16.094], [9.863, 8.124, 23.022], [2.859, 1.626, 21.453], [8.108, 4.03, 23.449], [8.111, 0.216, 21.934], [9.857, 1.629, 21.45], [4.61, 0.216, 21.937], [6.291, 7.13, 19.185], [1.704, 2.601, 18.125], [2.859, 6.874, 21.437], [1.111, 9.268, 23.454], [8.056, 0.557, 19.724], [8.114, 9.273, 23.455], [9.861, 4.347, 21.634], [6.362, 8.125, 23.026], [6.36, 9.601, 21.644], [1.112, 5.462, 21.917], [9.141, 6.399, 11.697], [9.087, 1.104, 17.236], [4.608, 9.272, 23.459], [3.591, 4.432, 16.215], [9.866, 6.875, 21.434], [2.861, 2.88, 23.035], [6.36, 2.883, 23.03], [8.109, 1.587, 23.406], [4.856, 4.237, 17.96], [9.859, 2.881, 23.032], [9.862, 9.601, 21.638], [5.867, 5.01, 14.53], [0.932, 4.497, 18.176], [4.682, 9.65, 17.517], [4.612, 1.585, 23.41], [6.869, 3.347, 18.815], [8.073, 9.651, 17.802], [1.111, 0.215, 21.932], [6.216, 1.578, 19.349], [2.482, 9.9, 17.96], [1.111, 6.826, 23.392], [9.828, 7.352, 19.479], [1.111, 4.024, 23.45], [7.126, 3.645, 15.082], [1.269, 5.591, 16.476], [4.608, 0.249, 19.711], [6.361, 4.348, 21.629], [8.114, 6.832, 23.388], [6.356, 1.627, 21.45], [2.863, 4.345, 21.636], [3.064, 6.758, 19.25], [8.111, 5.465, 21.915], [4.538, 8.18, 19.156], [4.612, 4.029, 23.451], [8.147, 5.855, 19.802], [2.86, 8.123, 23.025], [3.487, 6.985, 17.124], [10.037, 6.907, 15.861], [1.106, 1.582, 23.407], [4.824, 5.672, 19.776], [8.632, 6.811, 14.333], [0.897, 5.652, 19.812], [6.363, 6.878, 21.436], [1.124, 0.601, 19.861], [4.43, 2.73, 19.199], [8.706, 8.545, 16.17], [2.899, 4.878, 18.556], [5.112, 9.82, 15.486], [4.614, 6.831, 23.388], [8.009, 8.321, 19.348], [8.162, 4.675, 18.128], [2.861, 9.599, 21.641], [6.368, 8.378, 17.378], [6.369, 0.35, 17.746], [4.611, 5.464, 21.915], [2.897, 1.261, 19.119], [2.354, 2.43, 16.077], [10.015, 9.725, 13.903], [6.686, 6.666, 12.699], [6.71, 8.206, 14.756], [5.618, 4.55, 12.436], [0.276, 0.444, 15.314], [7.273, 0.924, 12.159], [6.355, 5.689, 17.736], [9.716, 6.215, 17.809], [9.606, 5.038, 9.5], [2.813, 6.467, 14.541], [9.725, 3.52, 18.747], [10.348, 3.353, 13.425], [8.694, 2.079, 14.72], [4.919, 1.39, 15.138], [8.003, 9.739, 13.549], [9.888, 1.515, 19.25], [0.307, 2.922, 15.888], [1.813, 6.807, 12.11], [0.574, 7.967, 14.135]]}, "notes_on_the_results": {"known_limit": "Where our DFT code holds a lanthanide's 4f shell in the core, it uses pslibrary's PAW files with an added f projector. That projector was set by agreement with VASP, so a repeat in VASP isn't wholly independent. "}, "run_times": ["melt and quench of 2 cells with the learned potential PET-MAD, 64 runs (164 atoms): 2,757 to 4,960 s each on 4 vCPUs (AMD EPYC, Intel Xeon).", "r²SCAN relaxation in our DFT code, 127 runs (164 atoms): 118 to 1,465 s each on 16 vCPUs (AMD EPYC, Intel Xeon).", "HSE06 single point in our DFT code, 4 runs (164 atoms): 840 to 1,235 s each on 16 vCPUs (Intel Xeon)."]}